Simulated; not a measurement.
{"formula": "GaAl3As4", "space_group": "P-43m", "property": "point defect", "of": {"defect": "interstitial As"}, "method": {"name": "r²SCAN supercell at one k-point, searched from several starting structures in PBEsol, corrected for its size, and set against HSE06's band edges", "program": "VASP 6.6.1, with our DFT code for the band edges and the permittivity, and pydefect 0.10.1 for the correction", "known_error": "This sort of defect wasn't checked systematically, but donors' levels deeper than 0.1 eV were 0.4 eV from measured ones on average, and anion vacancies' 0.6 eV; formation energies were 0.5 eV off for Schottky and Frenkel pairs, nearly all in halides, and a like calculation of neutral oxygen vacancies was 0.8 eV off."}, "notes": ["The remaining notes are on the crystal's structure and ground state.", "The gap in r²SCAN is typically 20 to 30% too narrow, by our tests."], "caution": "Some of these results are doubtful; see the notes after them.", "values": {"host_band_gap_eV": 1.9, "stable_charges": [1, -1], "further_charges_may_be_stable": true, "transition_levels": [{"charges": "+1/-1", "above_valence_band_eV": 1.08, "below_conduction_band_eV": 0.82}], "formation_energy_with_fermi_level_at_valence_band_top_eV": {"+3": 2.78, "+2": 2.65, "+1": 2.46, "0": 3.63, "-1": 4.62}, "formation_energy_with_fermi_level_in_mid_gap_eV": 3.41, "growth_for_these_energies": {"favours_the_defect": "most", "chemical_potentials_from_elements_at_0_K_eV": {"As": 0.0}, "in_equilibrium_with": ["elemental As"]}, "opposite_growth": {"chemical_potentials_from_elements_at_0_K_eV": {"As": -0.91}, "in_equilibrium_with": ["elemental Ga", "solid AlAs from the Materials Project"], "adds_to_formation_energy_eV": 0.91}, "capture_of_a_carrier": {"charge_before": -1, "captures": "hole", "zero_phonon_line_eV": 0.99, "relaxation_energy_eV": 0.18, "mean_phonon_energy_meV": 32, "huang_rhys_factor": 5.8, "classical_barrier_to_nonradiative_capture_eV": 0.9, "emission_peak_if_radiative_eV": 0.81, "emission_width_at_300_K_eV": 0.24}}, "structure": {"cell": {"a": 5.677}, "sites": [["Ga", "1a", 0, 0, 0], ["Al", "3c", 0, 0.5, 0.5], ["As", "4e", 0.2504, 0.2504, 0.2504]], "relaxed_in": "r²SCAN", "starting_structure": "an ordered model of a disordered alloy, made by putting other elements into a structure from the Materials Project or the Crystallography Open Database and relaxing it with the learned potential PET-OMat"}, "ground_state": {"method": "r²SCAN", "program": "our DFT code", "energy_above_hull_meV_per_atom": 3, "magnetic_order": "none"}, "notes_on_the_results": {"notes": ["Charges from +3 to −3 were calculated, in a supercell of 48 atoms whose images lie 9.8 Å apart. There, at one mean-value k-point, away from Γ, VASP relaxed 25 defect structures with PBEsol, and then, with r²SCAN, the best at each charge that the defect held. A relaxation stops, often at its first step in the second functional, once it is predicted to gain under 4 meV more in the first or 8 meV in the second, and that gain is counted. One that runs out of steps may have up to 50 meV left. The size correction (after Kumagai and Oba) uses a static permittivity of 11.0.", "Aligned by the mean electrostatic potential, HSE06's valence-band top lies 0.21 eV below r²SCAN's, and its conduction-band bottom 0.18 eV above r²SCAN's, whose gap is 1.51 eV with the supercell's settings. Unless it is said below, a deep level stays put while those edges move, so its depth changes by that edge's shift.", "The level (+1/−1) takes more than one electron at once, but there the charge 0 lies 0.09 eV higher, so near that a negative U isn't shown.", "At a charge of −1, it has 1 Ga at 2.33 Å, 1 As at 2.46 Å and 2 Al at 2.53 Å, and one As atom has moved 1.3 Å away from it. At a charge of +1, it has 1 Ga at 2.31 Å and 2 As at 2.44 Å, and one Ga atom has moved 1.0 Å away from it.", "At a charge of +3 it or the atoms near it can rearrange, but the best such structure that was found misses being stable by 0.32 eV where it comes nearest: it has 4 As at 2.56 Å and 6 Al at 2.94 to 2.98 Å.", "These energies put the crystal 3 meV per atom above its competing phases of other formulas, which is within the functional's error, so it is taken as level with them, which narrows the chemical potentials' range or fixes them.", "At a charge of −1 the defect can capture a hole from the valence-band top, which frees 0.99 eV. The atoms then move, by 1.5 amu^½ Å in mass-weighted distance, and give 0.18 eV to phonons, so the emission peaks at 0.81 eV. Of that relaxation, 0.04 eV is the correction for the cell's size, mostly for the ions' polarisation beyond it. The motion and its forces are only those within the cell. By the forces that set off that motion, the phonons' mean energy is 32 meV, and so the Huang–Rhys factor is 5.8. That makes the band 0.18 eV wide at half its height in the cold, and 0.24 eV at 300 K. The two states' parabolas cross 0.90 eV up, which is the classical barrier to capture without light. Any error in HSE06's gap passes into these energies. This capture is at the level (0/−1), 0.99 eV above the valence-band top and 0.91 eV below the conduction-band bottom. That isn't among the levels above, since the state at a charge of 0 misses being stable by 0.09 eV where it comes nearest. In that state, with one unpaired electron and 61% of the atoms' spin on two As, it has 1 Ga at 2.37 Å, 1 As at 2.38 Å and 2 Al at 2.59 to 2.61 Å, and one As atom has moved 1.3 Å away from it. Stiff modes rule the phonons' mean energy, so the Huang–Rhys factor is a lower bound. In our tests in GaN, this method's emission peaks were 0.15 to 0.9 eV too low.", "With the Fermi level at the valence-band top, the formation energy is 8.53 eV at a charge of −2 and 10.98 eV at −3. By these runs those charges are never stable, and in a larger cell the defect may not keep them.", "The size correction reaches 1.9 eV, so the energy at a charge of +3 is less sure. Each charge's spin was chosen in PBEsol, at a k-point that splits degenerate levels, so a higher one may be the true one. Only its likeliest places were calculated, so a lower one may have been missed. Only the nearest neighbours are listed, so longer bonds may be left out."]}, "run_times": {"this_property": ["Our DFT code, r²SCAN single point (8 atoms, 54 k-points): 6 s on 4 vCPUs (AMD EPYC).", "Our DFT code, HSE06 single point with band energies (8 atoms, 54 k-points, bands at 1 k-point): 14 s on 16 vCPUs (AMD EPYC).", "Our DFT code, r²SCAN single point with band energies (8 atoms, 5×5×5 k-mesh, bands at 4 k-points): 4 s on 4 vCPUs (AMD EPYC).", "Our DFT code, r²SCAN DFPT Γ-point phonons, permittivity and Born charges with their ground state (8 atoms, 5×5×5 k-mesh, 5×5×5 k-mesh for the density and further k-points of its own for the field's response): 24 s on 16 vCPUs (AMD EPYC).", "pydefect, finite-size charge corrections, 30 runs: 2 to 3 s each on 4 vCPUs (AMD EPYC), summing to 66 s.", "Its runs, timed or not, include those on the perfect crystal, and any on an element, but not those behind its hull of competing phases."]}}